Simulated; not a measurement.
{"property": "core-level binding energies and their shifts (XPS)", "surface": "bare NiAl(110)", "species": "SiH4 (silane), adsorbed whole. Its Si is bonded to 2 Ni of the surface; 2 of its H are each bonded to 1 Ni of the surface.", "structure_from": "r²SCAN+rVV10 in our DFT code relaxed it, after a search with a learned potential. It's the lowest structure found in which the adsorbate stays whole, and its reactions, which may lead lower, weren't searched for. In that functional it lies at -1.18 eV from the clean slab and the free adsorbate.", "series": ["Core levels after adsorption of the hydrides of Si, P, S and Cl on bare NiAl(110), changing the element", "Core levels after adsorption of the chlorosilanes on bare NiAl(110), changing the number of Cl", "Core levels after adsorption of the methylsilanes on bare NiAl(110), changing the number of methyl groups", "Core levels after adsorption of the dimethylaminosilanes on bare NiAl(110), changing the number of amino groups", "Core levels after adsorption of the compounds SiX4 on bare NiAl(110), changing the ligands", "Core levels after adsorption of the compounds MH4 on bare NiAl(110), changing the central atom M", "Core levels after adsorption of SiH4 on bare silicides and aluminides, changing the compound"], "slab": "The slab was cut from the bulk crystal, with 4 atomic layers. The lowest 2 are held at the bulk's places. Here its cell has 32 Ni, 32 Al, Si and 4 H in all, on 0.92 nm², which makes 1.08 of the added species per nm².", "definition": "A binding energy is the energy that takes one electron out of that atom's core shell, with the other electrons relaxed and the nuclei held, as in the main line of an X-ray photoelectron spectrum (XPS). It counts from the Fermi level. For a shift from a gas, the clean face's work function is added. A shift is this line less the other, so that a positive one is a higher binding energy. Its initial-state part is the change in the depth of the shell's Kohn–Sham level without a hole, and its final-state part is the rest, which is negative where the hole is better screened. Satellites, multiplets and vibrations are left out.", "method": "Plane-wave PAW DFT in VASP 6.6.1, in r²SCAN, RPBE and PBEsol, all on that one structure, with a cutoff of 450 eV, real-space projectors, Gaussian smearing of 0.15 eV, a Γ-centred 3×3 mesh, and the Coulomb kernel cut off across the vacuum. The PAW files are Ni, Al_GW, Si_GW and H. Each energy is the difference of two self-consistent total energies, with and without the hole (ΔSCF). The hole is spherical and has no spin, and the rest of the core is frozen. The runs have no spin. The electron goes to the Fermi level. Our own classical correction, for a charge and its mirror image with the calculated dipole, takes out the repulsion of the hole's periodic images. Charges are Bader's, from critic2, and count the hole's own. They're only a rough guide to a shift, since a hole makes its atom's basin swell, and the border between two atoms of one element moves easily. So a species' gain of Bader electrons overstates what the hole draws from the slab, most of all where its atom is bonded to the surface. A bond here is a distance within about 0.4 Å of the sum of two covalent radii. For H that is 0.3 Å, but one of the species' that bridges to the surface stays bonded until it's about a fifth further off than in the free molecule.", "scale": "The calculation gives only differences, so each functional is made to match one measured line of each element, which no shift depends on: Si 2p3/2 at 107.1 eV in SiH4 gas (our estimate from the 107.3 eV that Ozaki et al., 2016 give for Si 2p, which we take for the doublet's centre); Ni 2p3/2 at 852.8 eV from the Fermi level in NiAl (as given by Hsu et al., 1988); Al 2p3/2 at 72.7 eV from the Fermi level in aluminium (as given by Preobrajenski et al., 2021).", "known_errors": "Our lab check was on faces of metals, clean and with atoms or small molecules. r²SCAN missed 19 measured shifts of the substrate's own top atoms by 0.07 eV on average, or 20% of their mean size (RPBE by 0.06 eV and PBEsol by 0.06 eV), and by 0.1 at most, and had the right sign in 15 of the 15 of 0.2 eV or more. It missed 34 binding energies by 0.20 eV on average, or 0.05% (RPBE by 0.26 eV and PBEsol by 0.27 eV), and by 0.7 at most. In a change of those from one species or surface to another it missed by 0.29 eV, or 23% of the changes' mean size. That met our own marks. It had no case like this one, with such a species on this sort of substrate, so these values' errors may be larger. The scale of Al is set in a metallic crystal, and carries over to other materials less well. On such scales r²SCAN's binding energies of gases were off from measurements by -0.1 to +0.1 eV for Sn, -1.2 to -0.3 eV for Ti, -1.1 to -0.3 eV for Cr, +0.3 to +0.4 eV for Fe and +0.2 to +0.9 eV for Co (at most 0.3%), and no other element was tested. A distance between such a line and another element's has that error too, and shifts between like compounds should be surer. On the molecules by which we chose the PAW files, r²SCAN's shifts differed on average from those of all-electron PySCF, whose whole core relaxes, by 0.18 eV for Si (7%; 6 molecules; 0.11 eV in the final-state part alone), 0.08 eV for Ni (8%; 3 molecules; 0.23 eV in the final-state part alone) and 0.15 eV for Al (6%; 6 molecules; 0.09 eV in the final-state part alone). In tests on Al, Cu or Ru, a line moved by 0.02 eV on average and 0.07 at most with the holes twice as far apart, at the same coverage (6 holes, in PBEsol); by 0.01 eV on average and 0.02 at most with a finer k-mesh (6 holes, in PBEsol); by 0.04 eV on average and 0.14 at most with a cutoff of 600 eV and exact projectors (6 holes, in r²SCAN). At the top of a tall species the holes' distance moved one by 0.11 eV. No thicker slab of a metal was tested. No shift of a surface species from a free molecule was checked against measurements, and such a one also has the error of the face's vacuum level. The lines are for this coverage, and include the field of the species in the other cells. In three PBEsol tests outside metals, a quarter of the coverage moved a line by 0.14 to 0.37 eV, or 14 to 27% of the species' change to the vacuum level. A line also depends on its structure: bonds 0.02 Å shorter moved one molecule's Hf 4f by 0.22 eV.", "doubts_on_the_structure": ["It counts as whole, but has 2 Si–H bonds stretched by over 18%, and so has gone part of the way to a reaction."], "substrate": {"about": "Its own lines are of a hole in a supercell of 128 atoms of the bulk crystal, at the slab's calculated lattice. The scales' crystals have lattices of their own, so even a pure metal's line can differ a little from the one that sets its scale.", "binding_energy_eV": {"Ni 2p3/2": {"r²SCAN": 852.87, "RPBE": 852.87, "PBEsol": 852.87}, "Al 2p3/2": {"r²SCAN": 72.42, "RPBE": 72.48, "PBEsol": 72.46}}, "clean_face's_work_function_eV": {"r²SCAN": 4.83, "RPBE": 4.62, "PBEsol": 4.81}, "work_function_with_the_species_in_r²SCAN_eV": 4.6}, "lines": [{"line": "Si 2p3/2", "atom": "Si1", "which_is": "Si in SiH4, bonded to 4 H, and to 2 Ni of the surface", "atoms_like_it_with_itself": 1, "bond_lengths_ang": {"H": [1.49, 1.49, 1.77, 1.77], "surface Ni": [2.3, 2.3]}, "height_over_the_clean_face's_outermost_heavy_atom_ang": 1.9, "binding_energy_eV": {"r²SCAN": 100.16, "RPBE": 100.19, "PBEsol": 100.19}, "shifts": [{"from": "free SiH4's Si bonded to 4 H", "eV": {"r²SCAN": -2.12, "RPBE": -2.3, "PBEsol": -2.1}, "initial-state_part_in_r²SCAN_eV": 1.33, "final-state_part_in_r²SCAN_eV": -3.45}], "in_r²SCAN": {"bader_charge_without_and_with_the_hole_e": [1.91, 0.76], "species'_gain_of_bader_electrons_with_the_hole": 1.07, "correction_for_the_hole's_images_already_included_eV": -0.01}}, {"line": "Ni 2p3/2", "atom": "Ni2", "which_is": "surface Ni bonded to H, 6 Al and 4 Ni, and to Si of the species", "atoms_like_it_with_itself": 2, "bond_lengths_ang": {"H": [1.54], "Al": [2.52, 2.53, 2.53, 2.54, 2.55, 2.55], "Ni": [2.81, 2.91, 2.93, 2.93], "species Si": [2.3]}, "height_over_the_clean_face's_outermost_heavy_atom_ang": 0.0, "binding_energy_eV": {"r²SCAN": 853.39, "RPBE": 853.35, "PBEsol": 853.34}, "shifts": [{"from": "the substrate's own line", "eV": {"r²SCAN": 0.51, "RPBE": 0.47, "PBEsol": 0.46}, "initial-state_part_in_r²SCAN_eV": 0.54, "final-state_part_in_r²SCAN_eV": -0.03}], "in_r²SCAN": {"bader_charge_without_and_with_the_hole_e": [-1.35, -0.58], "correction_for_the_hole's_images_already_included_eV": 0.0}}], "agreement_of_the_functionals": {"shifts_whose_sign_they_agree_on": 2, "shifts_whose_sign_they_disagree_on": 0, "their_mean_span": "0.12 eV, or 9% of the shifts' mean size"}, "clean_face's_top_atoms'_binding_energies_in_r²SCAN_eV": ["Ni bonded to 6 Al and 4 Ni, 0.2 Å deep: 852.50", "Ni bonded to 8 Al and 6 Ni, 2.1 Å deep: 852.83"], "structure": {"about": "In Å, with z along the outward normal. The atoms with lines are numbered, and the rest of the species and the slab's nearest atoms follow.", "cell_ang": [[11.43, 0.0, 0.0], [-5.715, 8.082, 0.0], [0.0, 0.0, 19.0]], "atoms": ["Si1 0.00 0.00 0.00", "Ni2 -1.40 0.01 -1.82", "H 1.74 -0.03 -0.32", "H 0.03 1.19 0.90", "H -0.03 -1.19 0.90", "H -1.74 0.03 -0.32", "Ni 1.40 -0.01 -1.82", "Al -2.88 2.05 -1.88", "Al 0.00 0.00 -3.93", "Al -2.88 -2.04 -1.88", "Al 0.01 2.12 -1.93", "Al -2.84 0.00 -3.92", "Al 0.00 -2.12 -1.93", "Al 2.88 -2.05 -1.88", "Al 2.88 2.04 -1.88", "Ni -1.43 2.00 -3.94", "Ni -1.43 -2.00 -3.95", "Ni -4.32 0.00 -2.05", "Ni 4.33 0.00 -2.05"]}, "run_times": ["the ground state of a slab in VASP, in PBEsol and then RPBE and then r²SCAN (69 atoms): 917 s on 16 vCPUs (AMD EPYC).", "a core hole of a slab in VASP, in PBEsol and then RPBE and then r²SCAN, 2 runs (69 atoms): 633 to 790 s each on 16 vCPUs (AMD EPYC, Intel Xeon)."]}